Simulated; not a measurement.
{"formula": "Mg2Ir5AlB2", "space_group": "P4/mbm", "property": "Seebeck coefficient against doping and temperature", "of": {"carriers": "electrons"}, "method": {"name": "Boltzmann equation at a constant relaxation time, on HSE06's bands with spin–orbit coupling, as our own script fitted them to its levels and r²SCAN's", "program": "The DFT code and BoltzTraP2 26.3.1", "known_error": "In our tests on five undoped semimetals at 300 K, it had the wrong sign in two, and missed the measured coefficients by 8 to 79 μV/K, while it gave another, Fe₂VAl, a false gap of about 1 eV. In later tests with the DFT code on ScAs and WSi₂, whose bands overlap by over 1 eV, it had the right signs, and missed their small coefficients by up to 7 μV/K. Our only test on a doped crystal whose bands overlap by over 0.1 eV in r²SCAN was Cu₃SbSe₄, which is really a semiconductor, and there it missed measured coefficients by up to 370 μV/K."}, "notes": ["Each mass is that of one parabolic band with as many electrons and the same conductivity or Seebeck coefficient. Those are of the electrons alone, and count the undoped crystal's own among them. The Seebeck mass is null where no such band was found.", "The values without an axis are for grains of all orientations side by side.", "While one sign of carrier conducts, the coefficient depends on how the relaxation time changes with energy, and not on its length. The second set of values has scattering in proportion to the density of states, which in doped crystals missed measurements by more, nearly always falling short, and sometimes had the wrong sign. Among undoped semimetals it had the measured sign in CoSi, NbP, NbAs, TaAs and ScAs, but on r²SCAN's bands not in Fe₂VAl.", "Doping only moves the Fermi level in the static crystal's bands, which is crude at 10²¹ per cm³. Phonon drag and polarons are left out, and whether the crystal can be so doped or so heated isn't calculated."], "caution": "Some of these results are doubtful; see the notes after them.", "structure": {"cell": {"a": 9.387, "c": 2.919}, "sites": [["Mg", "4g", 0.1766, 0.6766, 0], ["Ir", "2c", 0, 0.5, 0.5], ["Ir", "8j", 0.0712, 0.2141, 0.5], ["Al", "2a", 0, 0, 0], ["B", "4g", 0.3741, 0.8741, 0]], "relaxed_in": "r²SCAN", "starting_structure": "a calculated one from the Materials Project"}, "values": {"seebeck_coefficient_microvolt_per_K": null}, "ground_state": {"method": "r²SCAN", "program": "dft", "energy_above_hull_meV_per_atom": 0, "magnetic_order": "none"}, "notes_on_the_results": {"notes": ["The fit to HSE06's levels misses by more than our check allows. So the figures are only a guide, and aren't counted as this crystal's values.", "The bands are r²SCAN's, corrected by a fit to HSE06's own levels at 63 k-points. Near the edges the fit misses a point that is left out of it by about 52 meV, on average.", "The bands have an overlap of 2.32 eV, against an overlap of 1.76 eV in r²SCAN with spin–orbit coupling. A narrow gap or an overlap can change much with the method, and these results with it.", "Within 0.3 eV of their bottom, the conduction bands have minima at a point near k = (0.46, 0.31, 0.12) (2 valleys) and at a point near k = (0.5, 0.17, 0.11) (8 valleys, 0.06 eV higher). Here k is in the reciprocal axes of the conventional cell. Near the conduction band's bottom the fit misses one of HSE06's own levels by 100 meV, so a valley there may be only the fit's, and the electrons' masses and coefficients may be well off. Valleys with a barrier of under 15 meV between them count as one.", "BoltzTraP2 interpolated the bands from 653 k-points that symmetry leaves distinct, and misses further points in and around the overlap by about 9 meV.", "If the real crystal has a gap, even HSE06 may leave it too narrow or closed, since the structure was relaxed without one, which can move the bonds that set it.", "The undoped crystal's own electrons and holes change the coefficient by 10 μV/K or more up to 10²¹ per cm³ at 300 K, up to 10²¹ at 600 K and up to 10²¹ at 900 K, and the second set's often at heavier doping and lower temperature too. Those values hang on the overlap, and on giving electrons and holes the same relaxation time.", "The undoped values hang on the overlap, and the coefficient above all on the assumption that electrons and holes have the same relaxation time.", "The highest power factor is sought among the dopings of 10¹⁷ to 10²¹ per cm³ that give the coefficient the carriers' own sign, and leave the Fermi level within 0.5 eV of the overlap. At 300 and 600 K it is still rising at one of those limits. At 300, 600 and 900 K its coefficient is under 100 μV/K in size, so the carriers' own conduction of heat would leave a poor thermoelectric."]}, "run_times": {"this_property": ["r²SCAN+SOC single point with band energies, 15 runs (20 atoms, 224 k-points): from 33 s (bands at 25 k-points) to 81 s (bands at 62 k-points) on 16 vCPUs (AMD EPYC), summing to 14 min.", "Gaussian-process model of a hybrid's correction to the bands, 5 runs: 1 to 2 s each on 4 vCPUs (AMD EPYC), summing to 9 s.", "HSE06+SOC single point with band energies, 9 runs (20 atoms, 20 k-points, bands at 6 k-points, light settings): 69 s to 1.7 min each on 32 vCPUs (AMD EPYC), summing to 12 min.", "BoltzTraP2, band interpolation and Boltzmann transport (20 atoms, 31 bands, 653 irreducible k-points): 18 s on 4 vCPUs (AMD EPYC).", "BoltzTraP2, band interpolation and search for valleys (20 atoms, 31 bands, 653 irreducible k-points): 9 s on 4 vCPUs (AMD EPYC).", "Together these used 10 vCPU-hours."]}}